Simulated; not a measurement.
{"formula": "TiPdSn", "space_group": "F-43m", "property": "relaxed structure and formation energy", "method": {"name": "r²SCAN", "program": "dft", "known_error": "On alloys and other crystals with few anions or none in our tests, it missed measured formation enthalpies by 0.05 eV per atom and volumes by 1.5% on average. Its competing phases and elements may have used one too. Put on one zero, their energies agreed within 0.13 meV per atom in nine of ten, but about one magnetic run in fifty ended in another state."}, "notes": ["A learned potential took the relaxation's first steps, and DFT finished it. No distortion of lower symmetry was looked for, except any that an order of spins or orbitals brings, so the crystal may be unstable against one.", "The values with spin–orbit coupling rest on a further run, with no atom moved. All the others leave it out.", "The hull is built from a list of measured and predicted phases of these elements, in the same method. Most of those were relaxed by a learned potential and then loosely by DFT, which in a few left the potential's cell as it was.", "In our tests the cohesive energies of 22 transition metals missed by 0.4 eV per atom on average, and a compound carries its elements' errors in proportion.", "The relaxed crystal is itself among the listed phases, one from the Materials Project.", "In an intermetallic compound, boride, carbide or silicide of a transition metal, the gap in r²SCAN can be too wide as well as too narrow."], "caution": "Some of these results are doubtful; see the notes after them.", "values": {"formation_energy_eV_per_atom": -0.635, "energy_above_hull_meV_per_atom": 0, "cohesive_energy_eV_per_atom": 4.65, "band_gap_eV": 0.55, "gap_is_direct": false, "least_direct_gap_eV": 1.29, "density_g_per_cm3": 7.72, "volume_Å3_per_atom": 19.57, "magnetic_order": "none", "formation_energy_with_spin_orbit_eV_per_atom": -0.634, "band_gap_with_spin_orbit_eV": 0.53, "least_direct_gap_with_spin_orbit_eV": 1.27, "dimensions_of_bonding": 3, "is_polar": false, "nearest_neighbours_Å": {"Pd–Sn": 2.67, "Ti–Pd": 2.67}, "neighbours": {"Ti": "4 Pd at 2.67 Å and 6 Sn at 3.09 Å", "Pd": "4 Sn at 2.67 Å and 4 Ti at 2.67 Å", "Sn": "4 Pd at 2.67 Å and 6 Ti at 3.09 Å"}, "lowest_mixture_of_other_formulas": [{"formula": "Pd2TiSn", "space_group": "Fm-3m", "share_of_atoms": 0.606, "formation_energy_eV_per_atom": -0.607, "structure_is_from": "the Materials Project"}, {"formula": "Ti6Sn5", "space_group": "P6_3/mmc", "share_of_atoms": 0.333, "formation_energy_eV_per_atom": -0.397, "structure_is_from": "the Materials Project"}, {"formula": "PdSn", "space_group": "Pnma", "share_of_atoms": 0.061, "formation_energy_eV_per_atom": -0.503, "structure_is_from": "the Materials Project"}], "energy_above_that_mixture_meV_per_atom": -104}, "structure": {"cell": {"a": 6.17}, "sites": [["Ti", "4a", 0, 0, 0], ["Pd", "4c", 0.25, 0.25, 0.25], ["Sn", "4b", 0.5, 0.5, 0.5]], "relaxed_in": "r²SCAN", "before_relaxation": {"source": "a calculated one from the Materials Project", "space_group": "F-43m", "cell": {"a": 6.176}, "sites": [["Ti", "4a", 0, 0, 0], ["Pd", "4c", 0.25, 0.25, 0.25], ["Sn", "4b", 0.5, 0.5, 0.5]]}}, "notes_on_the_results": {"notes": ["With a gap as narrow as this crystal's, r²SCAN can put the wrong valley lowest, as it does in Ge.", "The formation energy is relative to ω-Ti (lower in r²SCAN than its usual form), fcc Pd (ferromagnetic in r²SCAN, unlike the real metal; the moments lower it by about 10 meV per atom) and grey Sn.", "Learned potentials relaxed some other structures of this formula and put them higher, and DFT didn't calculate them. The nearest is in space group P6_3/mmc, and is estimated to lie about 85 meV per atom higher.", "No moments survive from a start with parallel spins.", "The band gap is indirect, from Γ to X. The least direct gap lies at a point near k = (0.17, 0.17, 0). Here k is in the reciprocal axes of the conventional cell."]}, "run_times": {"relaxation_and_ground_state": ["The learned potential PET-MAD, first guess at the structure, which DFT may not use (3 atoms): 9 s on 4 vCPUs (AMD EPYC).", "r²SCAN single point, 4 runs (3 atoms): from 4 s (9×9×9 k-mesh) to 5 s (6×6×6 k-mesh) on 4 vCPUs (AMD EPYC), summing to 19 s.", "r²SCAN relaxation (3 atoms, 7×7×7 k-mesh, 4 steps): 5 s on 4 vCPUs (AMD EPYC).", "r²SCAN single point with band energies, 2 runs (3 atoms, 7×7×7 k-mesh): 4 s (bands at 12 k-points) and 8 s (bands at 73 k-points) on 4 vCPUs (AMD EPYC).", "r²SCAN+SOC single point with band energies (3 atoms, 6×6×6 k-mesh, bands at 10 k-points): 7 s on 4 vCPUs (AMD EPYC).", "Together these used 3.5 vCPU-minutes."]}}